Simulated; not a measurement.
{"formula": "AcPdSi3", "space_group": "I4mm", "property": "optical response and colour of a metal", "method": {"name": "r²SCAN", "program": "dft", "known_error": "In our tests on 21 metals, its reflectance near 633 nm missed the measured one by 4 percentage points in the median, but by 19 to 28 in copper, TiN and AuAl₂, and in an earlier test by 38 in VN."}, "notes": ["The spectrum is that of independent particles, without local fields or spin–orbit coupling. The free electrons' damping isn't calculated, but taken as 0.1 eV. The transitions between bands are smeared by 0.1 eV, and their lifetimes, which would smooth peaks and dips, are left out.", "A reflectance is a flat surface's at normal incidence, and the colour is that of its mirror reflection in daylight. They and ε are means over polarisations. The film is free-standing and has that mean ε, and the sunlight is AM1.5G. The sphere is far smaller than the wavelength, and a value for a range is a mean over photon energy. The dip is the lowest clear local minimum from 390 to 750 nm, and its place is only rough.", "The lowest plasmon is taken as the first energy at which ε₁ rises through zero with an ε₂ under 2, or under 5 if that zero is sharp. The strongest peak of energy loss can lie far higher. Over 8 eV ε₁ often grazes zero, so the plasmon can be many eV wide, and another zero could have counted. Its energy hasn't been tested against measurement."], "values": {"unscreened_plasma_energy_of_free_electrons_eV": 5.0, "least_unscreened_plasma_energy_over_polarisations_eV": 2.72, "polarisation_of_plasmon_and_onset": "across c", "lowest_plasmon_eV": 15.14, "interband_onset_eV": null, "reflectance_percent": {"450 nm": 53, "550 nm": 55, "633 nm": 52, "650 nm": 52}, "permittivity_at_633_nm": {"ε1": 5.0, "ε2": 21}, "dip_in_reflectance": {"wavelength_nm": 630, "reflectance_percent": 52}, "interband_ε2": {"0.5 eV": 38, "0.75 eV": 26, "1 eV": 23, "1.25 eV": 23, "1.5 eV": 22, "2 eV": 21, "3 eV": 22, "5 eV": 7.8}, "colour_CIELAB": {"L*": 78, "a*": -2, "b*": 0, "C*": 2}, "sunlight_absorbed_by_an_opaque_piece_percent": 43, "daylight_through_a_10_nm_film_percent": 19, "width_of_hyperbolic_range_eV": 0.0, "absorption_of_a_small_sphere_in_water_um2_per_um3": {"400 to 700 nm": 11, "700 to 1350 nm": 5.2}, "mean_interband_ε2_from_800_to_2500_nm": 25}, "structure": {"cell": {"a": 4.433, "c": 9.834}, "sites": [["Ac", "2a", 0, 0, 0], ["Pd", "2a", 0, 0, 0.3542], ["Si", "2a", 0, 0, 0.6121], ["Si", "4b", 0, 0.5, 0.2435]], "relaxed_in": "r²SCAN", "starting_structure": "a calculated one from the Alexandria database"}, "ground_state": {"method": "r²SCAN", "program": "dft", "energy_above_hull_meV_per_atom": 0, "magnetic_order": "none"}, "notes_on_the_results": {"notes": ["The free electrons' plasma energy is 5.00 eV (5.8 across c and 2.7 along c). The plasmon is given for light polarised across c, where the crystal conducts best. That polarisation's ε₁ first rises through zero at 1.42 eV, but with an ε₂ of 24 that is too damped to count as a plasmon. The lowest zero that is sharp, or has little loss, is the plasmon at 15.14 eV.", "For light polarised across c, the ε₂ of the transitions between bands is already over 1 at 0.3 eV, the lowest energy that is looked at, so no onset is given. A clear window, in which it stays under 1 just above the plasmon, is looked for only where the plasmon lies under 5 eV.", "At 633 nm, by axis, ε is 1.9 + 25i across c and 11 + 15i along c. Depending on the polarisation, it reflects 56% across c and 43% along c, a contrast of 13 points.", "The absorption of a small sphere of it in water has no strong, clear peak between 0.5 and 5 eV, but rises to 71 μm² per μm³ by 5 eV. The sphere's plasmon needs ε₁ near −3.5 and a small ε₂.", "From 2.19 eV to 3.71 eV, ε₁ is negative for one polarisation and positive for another, and that is the widest of several such stretches. But to count as hyperbolic it has to be larger in size than ε₂ in both, and no such range is 0.05 eV wide. Within that stretch it comes nearest at 3.02 eV, where ε is −5.6 + 22i across c and 5.0 + 21i along c."]}, "run_times": {"this_property": ["r²SCAN single point with independent-particle optics (5 atoms, 600 k-points, 46 empty bands, k·p interpolation between the k-points): 11 min on 4 vCPUs (Intel Xeon)."]}}